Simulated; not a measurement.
{"formula": "Cs2AgF8", "space_group": "C2/m", "property": "effective masses", "method": {"name": "r²SCAN without spin–orbit coupling or phonons, as the bare bands' conductivity masses, averaged over each edge's carriers at 300 K", "program": "The DFT code and BoltzTraP2 26.3.1"}, "notes": ["A carrier's mass is the harmonic mean over directions.", "The distance to the next band is the least at one k-point, among the states within 0.1 eV of the edge.", "A density-of-states mass is that of one band with both spins which would hold as many carriers.", "The moments are held in their order, which a real crystal may have lost at 300 K. Another order, even of nearly the same energy, can halve or double a heavy mass.", "Values are capped at 50 mₑ. A heavier mass is only rough, and the interpolation's noise can make it far too light.", "Coordinates of k are in the reciprocal axes of the conventional cell.", "The remaining notes are on the crystal's structure and ground state.", "Where the moments lie on non-metals, the gap in r²SCAN can be far narrower than a hybrid functional's.", "r²SCAN can choose the wrong magnetic order, or give one to a crystal that really has none."], "caution": "Some of these results are doubtful; see the notes after them.", "structure": {"cell": {"a": 10.777, "b": 7.439, "c": 5.625, "beta": 105.82}, "sites": [["Cs", "4i", 0.3195, 0, 0.7804], ["Ag", "2a", 0, 0, 0], ["F", "4i", 0.1699, 0, 0.2187], ["F", "4i", 0.4264, 0, 0.356], ["F", "8j", 0.0525, 0.1852, 0.8137]], "relaxed_in": "r²SCAN", "starting_structure": "a calculated one from the Alexandria database"}, "values": {"electron_mass_mₑ": 4.1, "electron_masses_by_direction_mₑ": {"at 12° from the normal to the bc plane": 2.2, "along b": 5.2, "at 12° from c": 13}, "electron_density_of_states_mass_mₑ": 4.2, "effective_density_of_conduction_states_at_300_K_per_cm3": 2.1e+20, "conduction_bottom_at": "near k = (0.72, 0, −0.15)", "distance_to_the_next_conduction_band_of_its_spin_eV": 0.1, "distance_to_the_conduction_bottom_of_the_other_spin_eV": 0.08, "hole_mass_mₑ": 3.0, "hole_masses_by_direction_mₑ": {"along b": 1.6, "along c": 2.8, "normal to the bc plane": "over 50"}, "hole_density_of_states_mass_mₑ": 4.5, "effective_density_of_valence_states_at_300_K_per_cm3": 2.4e+20, "valence_top_at": "zone-boundary point k = (1, 0, −0.5)", "distance_to_the_next_valence_band_of_its_spin_eV": 0.18, "distance_to_the_valence_top_of_the_other_spin_eV": 0.53}, "ground_state": {"method": "r²SCAN", "program": "dft", "energy_above_hull_meV_per_atom": 47, "magnetic_order": "ferromagnetic", "kind_of_order_is_decided_in_this_method": false}, "notes_on_the_results": {"notes": ["Holes, whose edge lies at the zone-boundary point k = (1, 0, −0.5): 1.57 mₑ along b, 2.77 along c and 440 normal to the bc plane, with a harmonic mean of 3.00. Their density-of-states mass, that of one band with both spins which would hold as many carriers as all their valleys do, is 4.53 mₑ. At the edge's own wavevector, the next band of its spin lies 0.42 eV lower. Among the states within 0.1 eV of the edge, that vertical distance falls to about 0.18 eV. The other spin's edge lies about 0.53 eV lower.", "The gap of these bands, 0.71 eV, is well under HSE06's, 1.62, so their edges may be other states than the real ones, or have other shapes.", "The remaining notes are on the crystal's structure and ground state.", "Started from a learned potential's guess instead, DFT relaxes the crystal into another form, with space group I4/mmm and 18.69 Å³ per atom, which is 35 meV per atom lower.", "Another structure of this formula, one from Alexandria in space group C2/m too but with its atoms arranged differently, lies 35 meV per atom below the crystal.", "The magnetic order is undecided, since the lowest states are too close to rank with confidence.", "The gap depends on the order: in r²SCAN and on the same k-points, another state, with opposed spins and no net moment, has a gap that is 0.13 eV wider."], "on_the_method": {"known_error": "We have no test on magnets or on bands as narrow as its electrons' and holes', whose masses depend strongly on the functional, and whose real carriers often hop as small polarons."}}, "run_times": {"this_property": ["r²SCAN single point with band energies, 6 runs (11 atoms, 252 k-points, spin-polarised): from 8 s (bands at 1 k-point) to 23 s (bands at 320 k-points) on 16 vCPUs, summing to 94 s.", "BoltzTraP2, band interpolation and Boltzmann transport (11 atoms, 6 bands, 594 irreducible k-points): 10 s on 4 vCPUs (Intel Xeon).", "Together these used 26 vCPU-minutes."]}}